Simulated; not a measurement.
{"formula": "Sr3Pt3Cu", "space_group": "C2/m", "property": "orbital make-up of the electronic states", "method": {"name": "r²SCAN, with Löwdin's projections of the states", "program": "our DFT code", "known_error": "In our tests on 61 crystals, our DFT code and VASP agreed within 0.05 eV on a centre and 1 point on a share nine times in ten, but another choice of orbitals often changes a share by 10 to 60% of itself, and typically moves a centre by 0.1 eV, or by 0.3 for an early metal's d and 0.7 for a metal's p."}, "notes": ["Our DFT code projects the states on free atoms' orbitals, made orthogonal by Löwdin's method, and our own script averages over energy, so counts and shares are approximate.", "A shell's centre is the mean energy of the middle 80% of its filled states, over all its element's atoms, and its marks are the means around their 10% and 90% points. Its count includes its share of the bonds, so a formally empty shell has one too.", "Energies are from the Fermi level, and states are counted down to −12 eV. A shell may have gaps between its marks, so its centre is a mean and needn't be a level. Weight in a distant band can pull a mark far out, and the centre too.", "Densities of states are of both spins, and are converged to about 5%, except beside narrow peaks and in dips. Those at the Fermi level are averaged over about 0.1 eV, so beside a steep edge they take in its tail.", "The rest of the states lies in shells that aren't named, such as most elements' outer s, or in no orbital, as between the atoms. Most metals' empty p shells aren't projected on, so their neighbours' counts and shares take in part of that weight.", "The empty d shell of Sr is projected on for the shares, and not for the counts.", "The d shell of Sr is wide enough to take in part of the neighbours' states, so its weight at the Fermi level can be too high.", "These states are calculated without spin–orbit coupling, which would split Pt 5d."], "values": {"filled_shells": {"Pt 5d": {"electrons_per_atom": 9.5, "centre_eV": -2.62, "lower_mark_eV": -4.0, "upper_mark_eV": -1.3}, "Cu 3d": {"electrons_per_atom": 9.8, "centre_eV": -2.74, "lower_mark_eV": -3.8, "upper_mark_eV": -1.5}}, "states_at_the_fermi_level_per_eV_per_atom": 0.27, "mean_states_per_eV_per_atom_in_ranges_from_the_fermi_level": {"−1.5 to 0 eV": 0.67, "−0.3 to 0 eV": 0.19, "0 to 0.3 eV": 0.32, "0 to 1.5 eV": 0.42}, "shares_at_the_fermi_level_percent": {"Sr 4d": 33, "Pt 5d": 24, "Cu 3d": 6, "the rest": 37}, "states_at_the_fermi_level_per_eV_per_atom_of_its_element": {"Sr 4d": 0.21, "Pt 5d": 0.15, "Cu 3d": 0.11}}, "structure": {"cell": {"a": 11.149, "b": 4.294, "c": 15.279, "beta": 108.34}, "sites": [["Sr", "4i", 0.0437, 0, 0.2755], ["Sr", "4i", 0.1729, 0, 0.5769], ["Sr", "4i", 0.3191, 0, 0.8971], ["Pt", "4i", 0.0539, 0, 0.9373], ["Pt", "4i", 0.3296, 0, 0.2661], ["Pt", "4i", 0.4627, 0, 0.5773], ["Cu", "4i", 0.3965, 0, 0.123]], "relaxed_in": "r²SCAN", "starting_structure": "a calculated one from the Alexandria database"}, "ground_state": {"method": "r²SCAN", "program": "our DFT code", "energy_above_hull_meV_per_atom": 45, "magnetic_order": "none"}, "notes_on_the_results": {"notes": ["Within 1.5 eV of the Fermi level the density of states, per eV and atom and averaged over about 0.1 eV, is highest (1.87) at the lower end of that range. Within 1.5 eV of the Fermi level it is lowest (0.15) at −0.30 eV."]}, "run_times": {"this_property": ["Our DFT code, r²SCAN single point with density of states, 2 runs (14 atoms, 9×9×9 k-mesh, 17×17×17 k-mesh for the density of states): 5.1 to 7.7 min each on 16 vCPUs.", "Of these, the runs added for the analysis of the shells (methods run: r²SCAN) used 2.1 vCPU-hours.", "Of these, the runs added for the analysis of the Fermi level (methods run: r²SCAN) used 82 vCPU-minutes.", "A calculation may also rest on runs that weren't added for it."]}}